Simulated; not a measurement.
{"formula": "K2O", "space_group": "Fm-3m", "property": "the cohesive energy", "method": {"name": "diffusion Monte Carlo on cohesion, starting from the crystal as relaxed in r²SCAN", "program": "QMCPACK 4.4.0; Quantum ESPRESSO 7.5", "as_run": ["QMCPACK calculated the energy by diffusion Monte Carlo, with the nodes of LDA's orbitals, for the structure that r²SCAN relaxed, and moved no atom."], "by_quantity": ["cohesive energy: diffusion Monte Carlo"], "in_general": "Fixed-node diffusion Monte Carlo on LDA's orbitals with ccECP pseudopotentials, extrapolated from two supercells and two time steps, without vibrations or spin–orbit coupling. In our tests this set-up missed twelve simple crystals' measurements without zero-point energy (Goldzak et al., 2022) by 0.05 eV per atom on average and 0.12 at most. r²SCAN's average was 0.06. This set-up missed some compounds of Ti or later groups' metals by up to 0.8. Quantum ESPRESSO gives the crystal's orbitals and size corrections, and QMCPACK its energy. The free atoms are QMCPACK's on PySCF's orbitals, or PySCF's alone for H, Li, Be, Na and Mg. Our own scripts extrapolate the energies.", "caveats": ["The error is that of the walks' statistics and of the extrapolation from two supercells to an endless crystal, with an allowance for the fixed nodes and the pseudopotentials. That allowance, 0.06 eV per atom, mostly cancels between two forms of one formula. But a run scatters by about 0.02, or about its statistical error where that is larger, and such scatter doesn't cancel."]}, "notes": ["QMCPACK calculated the energy by diffusion Monte Carlo, with the nodes of LDA's orbitals, for the structure that r²SCAN relaxed, and moved no atom.", "The error is that of the walks' statistics and of the extrapolation from two supercells to an endless crystal, with an allowance for the fixed nodes and the pseudopotentials. That allowance, 0.06 eV per atom, mostly cancels between two forms of one formula. But a run scatters by about 0.02, or about its statistical error where that is larger, and such scatter doesn't cancel. The statistical error is a chosen aim, which longer walks would lower."], "structure": {"cell": {"a": 6.363}, "sites": [["K", "8c", 0.25, 0.25, 0.25], ["O", "4a", 0, 0, 0]], "relaxed_in": "r²SCAN", "starting_structure": "a measured one from the Crystallography Open Database"}, "values": {"cohesive_energy_by_diffusion_Monte_Carlo_in_eV_per_atom": 2.65, "correction_by_diffusion_Monte_Carlo_to_the_cohesive_energy_in_eV_per_atom": -0.03}, "notes_on_the_results": {"notes": ["Cohesive energy by diffusion Monte Carlo: 2.65 ± 0.09 eV per atom, from free atoms with the same pseudopotentials, without zero-point motion.", "r²SCAN itself gives 2.68 eV per atom, so the correction by diffusion Monte Carlo is −0.03 ± 0.09.", "The walks were in supercells of 9 and 36 atoms at a time step of 0.025 Ha⁻¹, and in the smaller at 0.05 too. Their cohesive energies were first corrected in LDA, by −0.090 and +0.002 eV per atom for their k-points, and by −0.664 and −0.166 for their size, after Kwee, Zhang and Krakauer (2008). The extrapolation to an endless crystal then changes the larger's by +0.049, and that to no time step by −0.034. The walks' statistics alone give an error of 0.023."], "on_the_method": {"uncertainty_of_the_calculation": {"cohesive energy": "0.09 eV per atom"}}}, "run_times": {"this_calculation": ["Quantum ESPRESSO, LDA ground states without and with the KZK finite-size correction (3 atoms, 6×6×6 k-mesh, 420 Ry cutoff): 33 s on 16 vCPUs (AMD EPYC)."]}}